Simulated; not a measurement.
{"formula": "Cs2Mn3S4", "space_group": "Ibam", "property": "magnetic ordering temperature, exchange couplings and magnons", "method": {"name": "r²SCAN linear response, with a classical Monte Carlo", "program": "The DFT code and UppASD 6.0.2"}, "notes": ["These values belong to the calculated collinear order, which may well not be the real one, and another order would have others.", "The spins are turned slightly, with all the electrons free to relax, and the energy is mapped on E = −Σ J e·e over pairs of unit vectors, so a positive J favours parallel spins.", "The model leaves out anisotropy, which can hold a collinear order against a small gain.", "The Curie–Weiss temperature is much rougher than an ordering temperature, and can have the wrong sign where couplings compete.", "A coupling's neighbours are the number of such pairs that an atom of its first site has, on average.", "With the same couplings, quantum spins S would have mean-field and Curie–Weiss temperatures (S + 1)/S times as large as these classical ones.", "An element's sites are numbered as they come in the structure.", "The remaining notes are on the crystal's structure and ground state.", "Without a U, the gap in r²SCAN+rVV10 of a compound with moments on an open d shell can be several times too narrow.", "r²SCAN+rVV10 can choose the wrong magnetic order, or give one to a crystal that really has none."], "caution": "Some of these results are doubtful; see the notes after them.", "values": {"neel_temperature_K": 184, "mean_field_temperature_K": 1030, "curie_weiss_temperature_K": -1590, "model_keeps_the_order": false, "magnon_bandwidth_meV": null, "mean_spins_with_what_they_induce_μB": {"Mn1": 4.81, "Mn2": 4.7}, "chief_couplings": [{"pair": "Mn2–Mn2", "distance_Å": 2.91, "neighbours": 2, "spins": "opposed", "J_meV": -127.7}, {"pair": "Mn2–Mn2", "distance_Å": 7.03, "neighbours": 2, "spins": "opposed", "J_meV": -1.0}, {"pair": "Mn1–Mn2", "distance_Å": 2.98, "neighbours": 2, "spins": "opposed", "J_meV": -112.6}, {"pair": "Mn1–Mn2", "distance_Å": 3.97, "neighbours": 4, "spins": "parallel", "J_meV": -31.9}]}, "structure": {"cell": {"a": 5.802, "b": 11.371, "c": 14.058}, "sites": [["Cs", "8j", 0.2331, 0.3797, 0], ["Mn", "4a", 0, 0, 0.25], ["Mn", "8g", 0, 0.262, 0.25], ["S", "16k", 0.2263, 0.1329, 0.1543]], "relaxed_in": "r²SCAN+rVV10", "starting_structure": "a measured one from the Crystallography Open Database"}, "ground_state": {"method": "r²SCAN+rVV10", "program": "dft", "energy_above_hull_meV_per_atom": 0, "magnetic_order": "antiferromagnetic"}, "notes_on_the_results": {"notes": ["In this calculation it is an insulator.", "All of one atom's couplings add up to: Mn1 +98.0, Mn2 +296 meV. In such a sum each counts as positive where it favours this order. The model fades them out between 7 and 14 Å, and each sum is of the faded ones, though the chief couplings are given whole. In the model, parallel spins lie 321 meV per spin above this order, with the structure held.", "Cooled in UppASD, the model ends in a spiral or canted state, 1.0 meV per spin below this order. That gain is 0.9% of the cooled state's energy. In that state the Mn1–Mn2 pairs at 2.98 Å that are opposed in this order have a mean cosine of −0.90, and the Mn1–Mn2 pairs at 3.97 Å that are parallel in this order have a mean cosine of +0.68.", "In a classical Monte Carlo (UppASD) the cooled state orders at 184 K, against 1030 K in mean field. That state isn't the collinear order that was calculated, but is nearly level with it and has no net moment either, so its temperatures are taken for the crystal's. In one direction its order has next to no stiffness, since its layers or chains are hardly coupled or since couplings cancel, and a lone layer or chain of such spins never quite orders. So the Monte Carlo's figure is only an estimate: the temperature at which the order spreads across the finite sample that was simulated, or across one of its layers. Whether and where the real crystal orders would depend on its anisotropy and on quantum fluctuations, which are left out.", "The response is on a k-mesh of 45 points, with a smearing of 0.05 eV.", "For Cr, Mn, Fe and Ni, r²SCAN's couplings are usually too strong (judging by Alaei et al., arXiv:2504.15764). Classical spins order too low, which partly hides that in the temperature.", "The remaining notes are on the crystal's structure and ground state.", "Only estimates put some other structures of this formula higher, so one may still be lower. They rest partly on a stored DFT result in the DFT code's r²SCAN, shifted by a fit to the scale of the DFT code's r²SCAN+rVV10, and partly on a structure that a learned potential relaxed, and DFT didn't."]}, "run_times": {"this_property": ["r²SCAN single point (18 atoms, 45 k-points, spin-polarised, light settings): 37 s on 4 vCPUs (AMD EPYC).", "r²SCAN single point with exchange couplings (18 atoms, 45 k-points, spin-polarised): 6.4 min on 16 vCPUs (Intel Xeon).", "UppASD, classical Heisenberg Monte Carlo temperature scan with the model's ground state (6 spins and 412 couplings per cell, supercells of some thousands of spins): 3.4 min on 2 vCPUs (AMD EPYC).", "Together these used 1.9 vCPU-hours."]}}